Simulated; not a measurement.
{"formula": "MnNiPt6", "space_group": "P4/mmm", "property": "magnetic ground state among collinear orders", "method": {"name": "r²SCAN", "program": "dft", "known_error": "On metals of V to Ni other than oxides and halides in our tests, it told rightly whether a magnet has a net moment or is an antiferromagnet in 82 of 96, made strong magnets' net moments 14% too large on average, and gave moments to 13 of 22 that have no magnetic order. Its competing phases and elements may have used any of our builds. Put on one zero, their energies agreed within 0.13 meV per atom in nine of ten, but about one magnetic run in fifty ended in another state."}, "notes": ["The moments are spins alone, and a site's is that within a sphere whose radius is about 0.4 of its atom's shortest bond.", "The values with spin–orbit coupling rest on a further run, with no atom moved and the spins started along c. All the others leave it out.", "Plain r²SCAN's moments in the antiferromagnetic metals that we tested were about right where the measured ones are large, but 1 to 2 μB too high where those are about 2 μB or less. Plain r²SCAN also gives moments, small or large, to many metals that have no magnetic order."], "caution": "Some of these results are doubtful; see the notes after them.", "values": {"magnetic_order": "antiferromagnetic", "kind_of_order_is_decided_in_this_method": true, "net_moment_μB_per_formula_unit": 0.0, "site_moments_μB": {"Mn": [4.08, -4.08], "Ni": [0.98, -0.98]}, "with_spin_orbit": {"sizes_of_spin_moments_μB": {"Mn": 4.06, "Ni": 0.93}}, "without_it_on_the_same_k_points": {"sizes_of_spin_moments_μB": {"Mn": 4.08, "Ni": 0.99}}, "list_of_orders": [{"order": "the ground state's order (spins opposed in half of the Mn–Mn pairs at 3.88 Å and none at 7.78 Å)", "energy_meV_per_magnetic_atom": -8.9}, {"order": "parallel spins", "energy_meV_per_magnetic_atom": 0}, {"order": "spins opposed in all of the Mn–Mn pairs at 3.88 Å and none at 7.78 Å", "energy_meV_per_magnetic_atom": 10.1}, {"order": "spins opposed in half of the Mn–Mn pairs at 3.88 Å and all at 7.78 Å", "energy_meV_per_magnetic_atom": 15.6}]}, "structure": {"cell": {"a": 3.88, "c": 7.778}, "sites": [["Mn", "1a", 0, 0, 0], ["Ni", "1b", 0, 0, 0.5], ["Pt", "1c", 0.5, 0.5, 0], ["Pt", "1d", 0.5, 0.5, 0.5], ["Pt", "4i", 0, 0.5, 0.2537]], "relaxed_in": "r²SCAN", "starting_structure": "a calculated one from the Alexandria database"}, "ground_state": {"method": "r²SCAN", "program": "dft", "energy_above_hull_meV_per_atom": 15}, "notes_on_the_results": {"notes": ["By their coarse meshes of k-points, the list's energies can be several meV off.", "Spins are opposed in half of the Mn–Mn pairs at 3.88 Å and in half of the Ni–Ni pairs at 3.88 Å. The spins form alternating (100) layers, 3.9 Å apart.", "This is the lowest state found from seven collinear starts. The list's distances and energies, per Mn or Ni atom, are from rougher runs with fewer k-points, on the structure relaxed from parallel spins. With the two compared states relaxed and with the full k-points, this state lies 4.8 meV per Mn or Ni atom below parallel spins. The list leaves out further states, from +21 up.", "In its magnetic order, a distortion strains the crystal by up to 0.5% and shifts atoms by up to 0.02 Å, which is averaged out in the structure that is given."]}}